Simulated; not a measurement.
{"formula": "Y2Ge2O7", "space_group": "Fd-3m", "property": "point defect", "of": {"defect": "interstitial O"}, "method": {"name": "r²SCAN supercell at one k-point, searched from several starting structures in PBEsol, corrected for its size, and set against HSE06's band edges", "program": "VASP 6.6.1, with our DFT code for the band edges and the permittivity, and pydefect 0.10.1 for the correction", "known_error": "This sort of defect wasn't checked systematically, but donors' levels deeper than 0.1 eV were 0.4 eV from measured ones on average, and anion vacancies' 0.6 eV; formation energies were 0.5 eV off for Schottky and Frenkel pairs, nearly all in halides, and a like calculation of neutral oxygen vacancies was 0.8 eV off."}, "notes": ["The remaining notes are on the crystal's structure and ground state.", "The gap in r²SCAN is typically 20 to 30% too narrow, by our tests."], "caution": "Some of these results are doubtful; see the notes after them.", "structure": {"origin_choice": 2, "cell": {"a": 9.915}, "sites": [["Y", "16c", 0, 0, 0], ["Ge", "16d", 0.5, 0.5, 0.5], ["O", "8a", 0.125, 0.125, 0.125], ["O", "48f", 0.4236, 0.125, 0.125]], "relaxed_in": "r²SCAN", "starting_structure": "a calculated one from the Materials Project"}, "values": {"host_band_gap_eV": 5.19, "stable_charges": [2, 1, 0, -1, -2], "transition_levels": [{"charges": "+2/+1", "above_valence_band_eV": 0.55, "below_conduction_band_eV": 4.64}, {"charges": "+1/0", "above_valence_band_eV": 0.95, "below_conduction_band_eV": 4.24}, {"charges": "0/-1", "above_valence_band_eV": 2.76, "below_conduction_band_eV": 2.43}, {"charges": "-1/-2", "above_valence_band_eV": 3.6, "below_conduction_band_eV": 1.58}], "formation_energy_with_fermi_level_at_valence_band_top_eV": {"+2": 2.24, "+1": 2.79, "0": 3.73, "-1": 6.5, "-2": 10.1}, "formation_energy_with_fermi_level_in_mid_gap_eV": 3.73, "growth_for_these_energies": {"favours_the_defect": "most", "chemical_potentials_from_elements_at_0_K_eV": {"O": -1.1}, "in_equilibrium_with": ["O₂ gas at 1000 K and 1 bar"]}, "opposite_growth": {"chemical_potentials_from_elements_at_0_K_eV": {"O": -2.99}, "in_equilibrium_with": ["elemental Ge", "solid Y₂GeO₅ from the Materials Project"], "adds_to_formation_energy_eV": 1.89}, "unpaired_electrons": {"+2": 2, "+1": 1, "0": 0, "-1": 1, "-2": 0}, "capture_of_a_carrier": {"charge_before": -1, "captures": "hole", "zero_phonon_line_eV": 2.76, "relaxation_energy_eV": 1.82, "mean_phonon_energy_meV": 42, "huang_rhys_factor": 43.6, "classical_barrier_to_nonradiative_capture_eV": 0.12, "emission_peak_if_radiative_eV": 0.94, "emission_width_at_300_K_eV": 0.79}}, "ground_state": {"method": "r²SCAN", "program": "our DFT code", "energy_above_hull_meV_per_atom": 0, "magnetic_order": "none"}, "notes_on_the_results": {"notes": ["Charges from +2 to −2 were calculated, in a supercell of 88 atoms whose images lie 9.9 Å apart. There, at one mean-value k-point, away from Γ, VASP relaxed 18 defect structures with PBEsol, and then, with r²SCAN, the best at each charge that the defect held. A relaxation stops, often at its first step in the second functional, once it is predicted to gain under 4 meV more in the first or 8 meV in the second, and that gain is counted. One that runs out of steps may have up to 50 meV left. The size correction (after Kumagai and Oba) uses a static permittivity of 16.7.", "Aligned by the mean electrostatic potential, HSE06's valence-band top lies 0.81 eV below r²SCAN's, and its conduction-band bottom 0.31 eV above r²SCAN's, whose gap is 4.07 eV with the supercell's settings. Unless it is said below, a deep level stays put while those edges move, so its depth changes by that edge's shift.", "At a charge of −2, it has 3 Y at 2.14 Å and 7 O at 2.21 to 2.49 Å. At a charge of −1, with one unpaired electron and 59% of the atoms' spin on one O, it has 3 O at 1.95 to 2.38 Å and 3 Y at 2.17 Å. At a charge of 0, it has 1 O at 1.48 Å. At a charge of +1, with one unpaired electron and 67% of the atoms' spin on two O, it has 1 O at 1.33 Å. At a charge of +2, with two unpaired electrons and 49% of the atoms' spin on two O, it has 1 O at 1.31 Å.", "From its element at 0 K, whatever else that would form, it costs 1.10 eV less.", "At a charge of −1 the defect can capture a hole from the valence-band top, which frees 2.76 eV. The atoms then move, by 2.9 amu^½ Å in mass-weighted distance, and give 1.82 eV to phonons, so the emission peaks at 0.94 eV. Of that relaxation, 0.34 eV is the correction for the cell's size, mostly for the ions' polarisation beyond it. The motion and its forces are only those within the cell. By the forces that set off that motion, the phonons' mean energy is 42 meV, and so the Huang–Rhys factor is 44. That makes the band 0.65 eV wide at half its height in the cold, and 0.79 eV at 300 K. The two states' parabolas cross 0.12 eV up, which is the classical barrier to capture without light. Any error in HSE06's gap passes into these energies. Stiff modes rule the phonons' mean energy, so the Huang–Rhys factor is a lower bound. The hole is taken from its band's edge, though by this method it first traps itself in this crystal, by 0.53 eV, which would lower the zero-phonon line by as much. In our tests in GaN, this method's emission peaks were 0.15 to 0.9 eV too low.", "O₂ is taken as no richer than at 1000 K and 1 bar, and all else is at 0 K. With the Fermi level less than 0.14 eV below the conduction-band bottom its energy is below zero, so it would form until it had pushed the Fermi level back.", "The level (+2/+1) lies inside r²SCAN's own valence band, and would leave the gap if it moved with that edge to HSE06's. By this method, the last hole at a charge of +2 is bound hardly more deeply, if at all, than one that traps itself in the perfect crystal, which gains 0.53 eV with its self-interaction avoided. So it may belong or pass to the host, and that charge may not be stable. Each charge's spin was chosen at a k-point that splits degenerate levels, and in PBEsol unless another came close there, so a higher one may be the true one. Only its likeliest places were calculated, so a lower one may have been missed. Only the nearest neighbours are listed, so longer bonds may be left out. HSE06 often makes so wide a gap too narrow, by a few tenths of an eV or, in the widest, by over 2 eV, so levels may lie further from one edge or both than is given, and one just inside the true gap may be missed. The edges' error also passes into the formation energies of charged states, and of those with a shallow or localised carrier."]}, "run_times": {"this_property": ["Our DFT code, r²SCAN single point (22 atoms, 4×4×4 k-mesh): 6 s on 4 vCPUs (Intel Xeon 6975P-C).", "Our DFT code, HSE06 single point with band energies, 2 runs (22 atoms, 3×3×3 k-mesh, bands at 1 k-point): 18 to 24 s each on 16 vCPUs (AMD EPYC).", "Our DFT code, r²SCAN single point with band energies (22 atoms, 4×4×4 k-mesh, bands at 4 k-points): 7 s on 4 vCPUs (Intel Xeon 6975P-C).", "Our DFT code, r²SCAN DFPT Γ-point phonons, permittivity and Born charges with their ground state (22 atoms, 4×4×4 k-mesh, further k-points of its own for the field's response): 7.3 min on 4 vCPUs (AMD EPYC 7R43).", "pydefect, finite-size charge corrections, 19 runs: 2 to 5 s each on 4 vCPUs, summing to 55 s.", "Its runs, timed or not, include those on the perfect crystal, and any on an element, but not those behind its hull of competing phases."]}}